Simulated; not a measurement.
{"formula": "HfPt", "space_group": "Cmcm", "property": "relaxed structure and ground state", "method": {"name": "HSEsol", "program": "dft", "in_general": "The crystal is relaxed with density functional theory in a plane-wave PAW code, using HSEsol, a hybrid of PBEsol with a quarter of exact exchange at short range, with spin. DFT starts from a learned potential's guess (PET-MAD or PET-OMat) where that lies near the starting structure, and from the starting structure too where the guess goes far. A few collinear magnetic orders are tried wherever a moment survives, and the relaxation keeps the starting symmetry unless such an order lowers it. All this is at 0 K, for perfectly ordered crystals, without zero-point energy, spin–orbit coupling, a Hubbard U or long-range dispersion forces. Here r²SCAN relaxes each crystal first and searches its magnetic orders. HSEsol then relaxes it again on a coarser k-mesh, and its energy is corrected to the usual mesh by the change that r²SCAN shows between the two. In HSE06, where we tested it, that leaves an error of about 2 meV per atom in an insulator, and up to 20 in a metal. Where both functionals give a crystal no moments and a gap of over 0.15 eV, and r²SCAN shows that the coarser mesh displaces its structure, that is corrected in the same way.", "caveats": ["HSEsol keeps HSE06's screening length, which HSE06's authors chose partly by its agreement with 13 solids' measured band gaps."]}, "notes": ["HSEsol began from r²SCAN's result, and ran on a coarser k-mesh. Its energy is corrected to the usual mesh by the change that r²SCAN shows between the two, which in a metal leaves it uncertain by 5 to 20 meV per atom."], "values": {"volume_Å3_per_atom": 18.22, "density_g_per_cm3": 17.03, "formation_energy_eV_per_atom": -1.265, "band_gap_eV": 0.0, "magnetic_order": "none"}, "structure": {"cell": {"a": 3.311, "b": 10.293, "c": 4.276}, "sites": [["Hf", "4c", 0, 0.142, 0.25], ["Pt", "4c", 0, 0.4088, 0.25]], "relaxed_in": "HSEsol", "starting_structure": "a calculated one from the Materials Project", "before_relaxation": {"space_group": "Cmcm", "cell": {"a": 3.37, "b": 10.32, "c": 4.263}, "sites": [["Hf", "4c", 0, 0.1423, 0.25], ["Pt", "4c", 0, 0.4069, 0.25]]}}, "notes_on_the_results": {"notes": ["Relaxed HfPt: space group Cmcm, 4 atoms in the primitive cell, 18.22 Å³ per atom, 17.03 g/cm³", "Neighbours: Hf has 7 Pt (5 at 2.75 and 2 at 2.92 Å) and 6 Hf (2 at 3.31 and 4 at 3.50 Å). Pt has 7 Hf (5 at 2.75 and 2 at 2.92 Å) and 2 Pt at 2.85 Å.", "Formation energy: −1.265 eV per atom, from hcp Hf (space group P6_3/mmc) and fcc Pt (space group Fm-3m, ferromagnetic in the lowest state that our search found in HSEsol, unlike the real metal).", "Magnetism: no moments. No lower state with moments came from a search in r²SCAN, or from a start with high spins in HSEsol.", "r²SCAN had relaxed the crystal to 18.66 Å³ per atom.", "Band gap (HSEsol): none, so it is a metal."]}, "run_times": {"this_calculation": ["r²SCAN single point, 6 runs (4 atoms): from 9 s (144 k-points, spin-polarised) to 46 s (3,000 k-points) on 4 vCPUs (Intel Xeon), summing to 1.7 min.", "r²SCAN relaxation (4 atoms, 540 k-points, 5 steps): 4 s on one H100 GPU.", "r²SCAN relaxation (4 atoms, 3,000 k-points, 5 steps): 12 s on 16 vCPUs (AMD EPYC).", "HSEsol single point, 3 runs (4 atoms, 324 k-points): from 58 s to 1.9 min (spin-polarised) on 16 vCPUs (AMD EPYC), summing to 4.8 min.", "HSEsol relaxation (4 atoms, 324 k-points, 7 steps): 5.9 min on 16 vCPUs (Intel Xeon).", "Together these used 3.0 vCPU-hours and 4 s of an H100."]}}